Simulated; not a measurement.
{"formula": "Fr3IBr2", "space_group": "P-3m1", "property": "refractive index and optical absorption", "method": {"name": "r²SCAN+rVV10 by independent particles, moved to HSE06's gap, without excitons, local fields, phonons or spin–orbit coupling", "program": "dft", "known_error": "In our tests on 54 crystals with direct gaps over 1.2 eV, it missed the refractive index measured below the gap by 3% on average, while Abbe numbers were about a quarter too high, and absorption near the edge was often only half the measured."}, "notes": ["If p, d or f levels of I form a band edge, spin–orbit coupling mixes them, which can shrink the spread between polarisations.", "The onsets rest on HSE06's gap, which is too narrow in such halides, and leave out excitons, which lower a real edge and so take back part of that error. In our tests on five, that gap lay from 1.5 eV under the measured edge of absorption to 0.3 above it.", "The remaining notes are on the crystal's structure and ground state.", "Nearly all the compounds of Fr from which the hull is built are copies of like elements' compounds, so a missing competing phase is likelier than usual.", "The gap of a halide in r²SCAN+rVV10 is typically 25 to 35% too narrow, by our tests.", "With spin–orbit coupling a gap in r²SCAN+rVV10 is usually too narrow, so it needn't be nearer the real one than the gap without."], "caution": "Some of these results are doubtful; see the notes after them.", "values": {"refractive_index_at_long_wavelengths": 1.68, "electronic_permittivity": 2.83, "refractive_index_at_589_nm": 1.71, "refractive_index_at_589_nm_by_polarisation": {"across c": 1.71, "along c": 1.72}, "birefringence_at_long_wavelengths": 0.003, "birefringence_at_589_nm": 0.003, "abbe_number": 31, "onset_of_direct_absorption_at_1_per_μm_eV": 4.63, "onset_above_band_gap_eV": 0.07, "onset_of_direct_absorption_at_10_per_μm_eV": 5.55, "direct_absorption_at_589_nm_per_μm": 0, "efficiency_of_an_ideal_solar_cell_0.5_μm_thick_by_direct_absorption_percent": 0.0}, "structure": {"cell": {"a": 5.317, "c": 12.995}, "sites": [["Fr", "1a", 0, 0, 0], ["Fr", "2d", "1/3", "2/3", 0.3169], ["I", "1b", 0, 0, 0.5], ["Br", "2d", "1/3", "2/3", 0.8417]], "relaxed_in": "r²SCAN+rVV10", "starting_structure": "a guess, made by putting other elements into another crystal's structure, with its cell estimated from like compounds, by learned potentials and a fit to DFT's volumes"}, "ground_state": {"method": "r²SCAN+rVV10", "program": "dft", "energy_above_hull_meV_per_atom": 58, "magnetic_order": "none"}, "notes_on_the_results": {"notes": ["Every transition is moved up by 0.58 eV, which makes the least direct gap 4.56 eV, as in HSE06. That is also its band gap.", "The transition across r²SCAN+rVV10's least direct gap, at Γ, is allowed: its Kane energy 2|p|²/m is 2.27 eV, as a mean over polarisations (3.4 across c and 0.00 along c). That is summed over the 2 transitions within about 0.03 eV of the lowest.", "Some polarisation reaches 1 per μm at 4.60 eV, and at 4.79 eV all of them do, a spread of 0.20 eV. By axis, it is first reached at 4.60 eV across c and 4.79 eV along c.", "Up to 12 eV, the mean ε₂, smoothed by 0.1 eV, has peaks of 2.9 at 7.2 eV and 3.9 at 8.9 eV.", "Spin–orbit coupling, which is left out, narrows the least direct gap by 0.34 eV, and may move the onsets by as much."]}, "run_times": {"this_property": ["HSE06 single point with band energies (6 atoms, 36 k-points, bands at 3 k-points): 31 s on 16 vCPUs (Intel Xeon).", "r²SCAN+rVV10 single point with independent-particle optics, 2 runs (6 atoms, 81 k-points): 38 s (1 k-point for the optics, 23 empty bands) and 5.0 min (52 empty bands, k·p interpolation between the k-points) on 4 vCPUs (Intel Xeon).", "Together these used 31 vCPU-minutes."]}}